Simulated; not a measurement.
{"formula": "YbRuRhGe2", "space_group": "I-4m2", "property": "relaxed structure and formation energy", "method": {"name": "r²SCAN", "program": "dft", "known_error": "On alloys and other crystals with few anions or none in our tests, it missed measured formation enthalpies by 0.05 eV per atom and volumes by 1.5% on average. Its competing phases and elements may have used any of our builds. Put on one zero, their energies agreed within 0.13 meV per atom in nine of ten, but about one magnetic run in fifty ended in another state."}, "notes": ["A learned potential took the relaxation's first steps, and DFT finished it. No distortion of lower symmetry was looked for, except any that an order of spins or orbitals brings, so the crystal may be unstable against one.", "The values with spin–orbit coupling rest on a further run, with no atom moved and the spins started along c. All the others leave it out.", "The hull is built from a list of measured and predicted phases of these elements, in the same method. Most of those were relaxed by a learned potential and then loosely by DFT, which in a few left the potential's cell as it was.", "In our tests the cohesive energies of 22 transition metals missed by 0.4 eV per atom on average, and a compound carries its elements' errors in proportion.", "The states at the Fermi level are averaged over about 0.1 eV.", "The formation energy is relative to fcc Yb, hcp Ru, fcc Rh and diamond Ge.", "Our list of phases has no other structure of this formula, so none was compared.", "r²SCAN binds trivalent Yb too weakly, by about 0.6 eV for each Yb atom beyond its usual error, and divalent YbCl₂ by 0.4, in our tests against measurement. It also puts Yb's filled 4f levels too high, which narrows the gap of a compound of divalent Yb or closes it."], "caution": "Some of these results are doubtful; see the notes after them.", "structure": {"cell": {"a": 4.181, "c": 10.062}, "sites": [["Yb", "2a", 0, 0, 0], ["Ru", "2c", 0, 0.5, 0.25], ["Rh", "2d", 0, 0.5, 0.75], ["Ge", "4e", 0, 0, 0.3719]], "relaxed_in": "r²SCAN", "before_relaxation": {"source": "a calculated one from the Open Quantum Materials Database", "space_group": "I-4m2", "cell": {"a": 4.219, "c": 10.135}, "sites": [["Yb", "2a", 0, 0, 0], ["Ru", "2c", 0, 0.5, 0.25], ["Rh", "2d", 0, 0.5, 0.75], ["Ge", "4e", 0, 0, 0.3718]]}}, "values": {"formation_energy_eV_per_atom": -0.784, "energy_above_hull_meV_per_atom": 0, "cohesive_energy_eV_per_atom": 5.09, "band_gap_eV": 0.0, "states_at_fermi_level_per_eV_per_atom": 0.81, "unenhanced_sommerfeld_coefficient_mJ_per_K2_per_mol_of_atoms": 1.91, "density_g_per_cm3": 9.86, "volume_Å3_per_atom": 17.59, "magnetic_order": "ferromagnetic", "kind_of_order_is_decided_in_this_method": false, "net_moment_μB_per_formula_unit": 0.19, "formation_energy_with_spin_orbit_eV_per_atom": -0.791, "band_gap_with_spin_orbit_eV": 0.0, "states_at_fermi_level_with_spin_orbit_per_eV_per_atom": 1.32, "dimensions_of_bonding": 3, "is_polar": false, "nearest_neighbours_Å": {"Rh–Ge": 2.42, "Ru–Ge": 2.42, "Yb–Ge": 3.23}, "neighbours": {"Yb": "8 Ge at 3.23 Å, 4 Ru at 3.27 Å and 4 Rh at 3.27 Å [2 more Ge at 3.74 Å]", "Ru": "4 Ge at 2.42 Å, 4 Rh at 2.96 Å and 4 Yb at 3.27 Å", "Rh": "4 Ge at 2.42 Å, 4 Ru at 2.96 Å and 4 Yb at 3.27 Å", "Ge": "2 Ru at 2.42 Å, 2 Rh at 2.42 Å, 1 Ge at 2.58 Å and 4 Yb at 3.23 Å [1 more Yb at 3.74 Å]"}, "lowest_mixture_of_other_formulas": [{"formula": "YbRh2Ge2", "space_group": "I4/mmm", "share_of_atoms": 0.5, "formation_energy_eV_per_atom": -0.907, "structure_is_from": "the Materials Project"}, {"formula": "YbRu2Ge2", "space_group": "I4/mmm", "share_of_atoms": 0.5, "formation_energy_eV_per_atom": -0.614, "structure_is_from": "the Materials Project"}], "energy_above_that_mixture_meV_per_atom": -23}, "notes_on_the_results": {"notes": ["The relaxed crystal is itself among the listed phases, one built by analogy with a form of LaRuRhGe₂.", "The magnetic order is undecided, since the lowest states are too close to rank with confidence. DFT often gives a metal weak moments that the real one lacks, so this one's may not be real.", "Spin–orbit coupling's change in the states at the Fermi level is so large that it may come from a sharp peak in the density of states, and is then unreliable."]}, "run_times": {"relaxation_and_ground_state": ["The learned potential PET-MAD, first guess at the structure, which DFT may not use (5 atoms): 10 s on 4 vCPUs (Intel Xeon).", "r²SCAN single point, 4 runs (spin-polarised): from 34 s (5 atoms, 128 k-points) to 3.6 min (5 atoms, 1,152 k-points) on 4 vCPUs (Intel Xeon), summing to 7.9 min.", "r²SCAN single point (10 atoms, 576 k-points, spin-polarised): 2.2 min on 16 vCPUs (Intel Xeon).", "r²SCAN relaxation (5 atoms, 400 k-points, spin-polarised, 7 steps): 43 s on 4 vCPUs (Intel Xeon).", "r²SCAN single point, 7 runs: from 10 s (5 atoms, 400 k-points, light settings) to 56 s (10 atoms, 216 k-points, spin-polarised, light settings) on 4 vCPUs (Intel Xeon), summing to 3.3 min.", "r²SCAN single point (10 atoms, 256 k-points, spin-polarised, light settings): 35 s on 16 vCPUs (Intel Xeon).", "r²SCAN single point with band energies (5 atoms, 1,152 k-points, bands at 210 k-points, spin-polarised): 81 s on 16 vCPUs (Intel Xeon).", "r²SCAN single point with density of states (5 atoms, 243 k-points, 1,944-point k-mesh for the density of states, spin-polarised): 83 s on 4 vCPUs (Intel Xeon).", "r²SCAN+SOC single point with density of states (5 atoms, 243 k-points, 1,944-point k-mesh for the density of states): 30 s on 16 vCPUs (Intel Xeon).", "Together these used 2.1 vCPU-hours."]}}